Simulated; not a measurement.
{"formula": "Ti7S12", "space_group": "P-1", "property": "relaxed structure and formation energy", "method": {"name": "r²SCAN", "program": "dft", "known_error": "On compounds other than oxides and halides in our tests, it missed measured formation enthalpies by 0.06 eV per atom and volumes by 1.6% on average. Its competing phases and elements may have used one too. Put on one zero, their energies agreed within 0.13 meV per atom in nine of ten, but about one magnetic run in fifty ended in another state."}, "notes": ["A learned potential took the relaxation's first steps, and DFT finished it. No distortion of lower symmetry was looked for, except any that an order of spins or orbitals brings, so the crystal may be unstable against one.", "The hull is built from a list of measured and predicted phases of these elements, in the same method. Most of those were relaxed by a learned potential and then loosely by DFT, which in a few left the potential's cell as it was.", "In our tests the cohesive energies of 22 transition metals missed by 0.4 eV per atom on average, and a compound carries its elements' errors in proportion.", "The states at the Fermi level are averaged over about 0.1 eV.", "A label such as Ti1 counts that element's sites, in the structure's order.", "The formation energy is relative to ω-Ti (lower in r²SCAN than its usual form) and orthorhombic S₈.", "Our list of phases has no other structure of this formula, so none was compared.", "The relaxed crystal is itself among the listed phases, one from the Materials Project.", "This is the lowest state found from 11 collinear starts."], "values": {"formation_energy_eV_per_atom": -1.574, "energy_above_hull_meV_per_atom": 0, "cohesive_energy_eV_per_atom": 5.17, "band_gap_eV": 0.0, "states_at_fermi_level_per_eV_per_atom": 0.44, "unenhanced_sommerfeld_coefficient_mJ_per_K2_per_mol_of_atoms": 1.04, "density_g_per_cm3": 3.39, "volume_Å3_per_atom": 18.56, "magnetic_order": "none", "dimensions_of_bonding": 3, "is_polar": false, "nearest_neighbours_Å": {"Ti–S": 2.35}, "neighbours": {"Ti1, Ti2, Ti3, Ti4, Ti5 and Ti8": "6 S at 2.36 to 2.52 Å [TiS₆ octahedron, angles 87 to 94°]", "Ti6 and Ti7": "6 S at 2.35 to 2.57 Å and 1 Ti at 3.15 Å [TiS₆ octahedron, angles 83 to 96°]", "S1, S9 and S12": "4 Ti at 2.35 to 2.52 Å", "S2, S4, S5, S6, S8 and S11": "3 Ti at 2.36 to 2.46 Å", "S3, S7 and S10": "4 Ti at 2.45 to 2.57 Å"}, "lowest_mixture_of_other_formulas": [{"formula": "Ti13S24", "space_group": "P-1", "share_of_atoms": 0.649, "formation_energy_eV_per_atom": -1.537, "structure_is_from": "the Materials Project"}, {"formula": "Ti2S3", "space_group": "Cc", "share_of_atoms": 0.351, "formation_energy_eV_per_atom": -1.641, "structure_is_by_analogy": true}], "energy_above_that_mixture_meV_per_atom": -1}, "structure": {"cell": {"a": 6.853, "b": 9.041, "c": 11.763, "alpha": 80.47, "beta": 89.82, "gamma": 79.03}, "sites": [["Ti", "1a", 0, 0, 0], ["Ti", "1d", 0.5, 0, 0], ["Ti", "2i", 0.0776, 0.666, 0.4999], ["Ti", "2i", 0.17, 0.3221, 0.9987], ["Ti", "2i", 0.2517, 0.0013, 0.5023], ["Ti", "2i", 0.3198, 0.7244, 0.7339], ["Ti", "2i", 0.3333, 0.6689, 0.0058], ["Ti", "2i", 0.4193, 0.3377, 0.4979], ["S", "2i", 0.0302, 0.8634, 0.6269], ["S", "2i", 0.0605, 0.7518, 0.1228], ["S", "2i", 0.109, 0.5835, 0.8789], ["S", "2i", 0.1316, 0.4733, 0.3777], ["S", "2i", 0.2001, 0.1965, 0.62], ["S", "2i", 0.2292, 0.0821, 0.1214], ["S", "2i", 0.2722, 0.9142, 0.8745], ["S", "2i", 0.2984, 0.8024, 0.3841], ["S", "2i", 0.3674, 0.5211, 0.6288], ["S", "2i", 0.3999, 0.4134, 0.1254], ["S", "2i", 0.437, 0.2486, 0.8768], ["S", "2i", 0.4617, 0.1372, 0.3732]], "relaxed_in": "r²SCAN", "before_relaxation": {"source": "a calculated one from the Materials Project", "space_group": "P-1", "cell": {"a": 6.85, "b": 9.042, "c": 11.763, "alpha": 80.48, "beta": 89.85, "gamma": 79.04}, "sites": [["Ti", "1a", 0, 0, 0], ["Ti", "1d", 0.5, 0, 0], ["Ti", "2i", 0.0785, 0.6657, 0.4998], ["Ti", "2i", 0.17, 0.3223, 0.9985], ["Ti", "2i", 0.2518, 0.0015, 0.5025], ["Ti", "2i", 0.3202, 0.7235, 0.7346], ["Ti", "2i", 0.3335, 0.669, 0.0053], ["Ti", "2i", 0.4185, 0.3377, 0.4976], ["S", "2i", 0.0305, 0.8634, 0.6268], ["S", "2i", 0.0607, 0.7519, 0.1227], ["S", "2i", 0.1086, 0.5834, 0.8786], ["S", "2i", 0.1312, 0.4732, 0.3774], ["S", "2i", 0.2, 0.1966, 0.6201], ["S", "2i", 0.2293, 0.0821, 0.1214], ["S", "2i", 0.272, 0.9145, 0.8743], ["S", "2i", 0.2985, 0.8026, 0.3841], ["S", "2i", 0.3677, 0.5207, 0.6288], ["S", "2i", 0.3994, 0.4138, 0.1255], ["S", "2i", 0.4372, 0.2486, 0.8768], ["S", "2i", 0.4616, 0.1369, 0.3729]]}}, "notes_on_the_results": {"notes": ["Through its 6 S, each Ti shares a face with 0 to 1 Ti, edges with 3 to 7 Ti, and corners with 0 to 9 Ti (Ti–S–Ti 132 to 174°)."]}, "run_times": {"relaxation_and_ground_state": ["The learned potential PET-MAD, first guess at the structure, which DFT may not use (38 atoms): 10 s on 4 vCPUs (AMD EPYC).", "r²SCAN single point, 17 runs: from 21 s (38 atoms, 60 k-points, light settings) to 3.5 min (38 atoms, 140 k-points, spin-polarised) on 16 vCPUs (AMD EPYC), summing to 20 min.", "r²SCAN relaxation, 4 runs (38 atoms, 64 k-points, spin-polarised): from 71 s (2 steps) to 3.0 min (6 steps) on 16 vCPUs (AMD EPYC), summing to 8.1 min.", "r²SCAN single point with band energies (38 atoms, 72 k-points, bands at 217 k-points): 2.1 min on 16 vCPUs (AMD EPYC).", "Together these used 8.2 vCPU-hours."]}}